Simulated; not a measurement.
{"formula": "MnF3", "space_group": "Pbam", "property": "refractive index and optical absorption", "method": {"name": "r²SCAN+U by independent particles, moved to HSE06's gap, without excitons, local fields, phonons or spin–orbit coupling", "program": "dft", "known_error": "We have no test on magnets, and in our tests on 54 other crystals with direct gaps over 1.2 eV, it missed the refractive index measured below the gap by 3% on average."}, "notes": ["In a magnet one shift for all transitions is crude, and those within an ion's own shell, which colour many such crystals, are missing.", "HSE06 can hold up moments and open a false gap in a compound that is really a metal, as many with one d electron or a mixed valence are.", "The onsets share the error of HSE06's gap. In our tests on 44 magnetic insulators of 3d metals, HSE06 missed the measured gap, mostly an edge of absorption, by 0.7 eV on average, and was usually too wide.", "Coordinates of k are in the reciprocal axes of the conventional cell.", "The remaining notes are on the crystal's structure and ground state.", "In our tests on five chlorides and bromides, the gap in r²SCAN with a U was up to 1.5 eV too narrow. We have tested no fluoride, whose gap may be several eV too narrow.", "r²SCAN+U can choose the wrong magnetic order, or give one to a crystal that really has none."], "caution": "Some of these results are doubtful; see the notes after them.", "values": {"refractive_index_at_long_wavelengths": 1.72, "electronic_permittivity": 2.96, "refractive_index_at_589_nm": 1.83, "refractive_index_at_589_nm_by_polarisation": {"along a": 1.89, "along b": 1.82, "along c": 1.77}, "birefringence_at_long_wavelengths": 0.093, "birefringence_at_589_nm": 0.124, "abbe_number": null, "onset_of_direct_absorption_at_1_per_μm_eV": 3.32, "onset_above_band_gap_eV": 1.57, "onset_of_direct_absorption_at_10_per_μm_eV": 3.35, "direct_absorption_at_589_nm_per_μm": 0, "efficiency_of_an_ideal_solar_cell_0.5_μm_thick_by_direct_absorption_percent": 1.0}, "structure": {"cell": {"a": 5.32, "b": 5.488, "c": 3.824}, "sites": [["Mn", "2a", 0, 0, 0], ["F", "2b", 0, 0, 0.5], ["F", "4g", 0.2172, 0.311, 0]], "relaxed_in": "r²SCAN+U (U = 1.7 eV on Mn)", "starting_structure": "a calculated one from the Materials Project"}, "ground_state": {"method": "r²SCAN+U", "program": "dft", "energy_above_hull_meV_per_atom": 13, "magnetic_order": "ferromagnetic"}, "notes_on_the_results": {"notes": ["Every transition is moved up by 1.62 eV, which makes the least direct gap 3.32 eV, as in HSE06. The band gap in HSE06 is 1.76 eV, and without phonons nothing is absorbed between the two.", "The transition across r²SCAN+U's least direct gap, at a point near k = (0.21, 0.12, 0.15), is weak: its Kane energy 2|p|²/m is 0.26 eV, as a mean over polarisations (0.27 along a, 0.46 along b and 0.07 along c). No transition at that point up to 3.0 eV higher has a mean Kane energy of 1 eV. But absorption is strong just above that gap, so the transition across the least direct gap doesn't describe the edge.", "Up to 10 eV, the mean ε₂, smoothed by 0.1 eV, has peaks of 6.3 at 3.9 eV and 3.2 at 8.4 eV.", "The mean index rises by 0.1072 from 656 to 486 nm, for an Abbe number of 7.7, which doesn't count, since with phonons the crystal would absorb some of that light across its indirect gap.", "Sunlight (AM1.5G) offers 20.9 mA/cm² above the band gap of 1.76 eV, of which a film 500 nm thick on a mirror, with no reflection at its front, absorbs 0.8 by direct transitions. With only the radiative loss of a perfect absorber with that gap, a film's efficiency would be 1.0%. With so indirect a gap a real film also absorbs with a phonon's help, as silicon does, and could be far more efficient.", "The remaining notes are on the crystal's structure and ground state.", "The crystal lies 13 meV per atom above another structure of this formula, a measured one (COD 2310706) in space group C2/c.", "The gap depends on the magnetic order: on the k-points of the final runs in r²SCAN+U, an order with opposed spins at +10.6 meV per Mn has a gap about 1.4 eV wider than the given order's."]}, "run_times": {"this_property": ["HSE06 single point with band energies (8 atoms, 64 k-points, bands at 4 k-points, spin-polarised): 22 s on 16 vCPUs (AMD EPYC).", "r²SCAN+U single point with independent-particle optics, 2 runs (8 atoms, 400 k-points, spin-polarised): 54 s (1 k-point for the optics, 23 empty bands) and 11 min (35 empty bands, k·p interpolation between the k-points) on 4 vCPUs (AMD EPYC).", "Together these used 52 vCPU-minutes."]}}